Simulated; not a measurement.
{"formula": "P2SeO7", "space_group": "Pa-3", "property": "electronic permittivity and Born charges", "method": {"name": "HSE06 perturbation theory, with the ions held, on the structure from r²SCAN", "program": "dft", "known_error": "In our tests of HSE06 on 19 crystals without moments, the electronic permittivity was typically 2% from the measured one, and at worst 35% too low."}, "notes": ["The indices and the reflectance, at normal incidence, hold well below the gap and above the vibrations, and the polarisability is by Clausius and Mossotti's relation.", "Tensors have x along a and y in the plane of a and b, and a Born tensor is that of the atom at its site's listed position, with a row for each direction of the field. An element's sites are numbered in the structure's order.", "The remaining notes are on the crystal's structure and ground state.", "The gap in r²SCAN is typically 20 to 30% too narrow, by our tests."], "caution": "Some of these results are doubtful; see the notes after them.", "values": {"electronic_permittivity": 3.46, "refractive_index": 1.86, "principal_refractive_indices": [1.86, 1.86, 1.86], "birefringence": 0.0, "reflectance_below_the_gap": 0.09, "electronic_polarisability_Å3_per_formula_unit": 14.6, "electronic_permittivity_tensor": [[3.46, 0, 0], [0, 3.46, 0], [0, 0, 3.46]], "born_charges_e": [{"site": "P", "mean": 4.93, "tensor": [[4.93, 0.57, -0.93], [-0.93, 4.93, 0.57], [0.57, -0.93, 4.93]]}, {"site": "Se", "mean": 6.82, "tensor": [[6.82, 0.21, -0.09], [-0.09, 6.82, 0.21], [0.21, -0.09, 6.82]]}, {"site": "O1", "mean": -2.2, "tensor": [[-2.2, -1.17, -0.97], [-0.97, -2.2, -1.17], [-1.17, -0.97, -2.2]]}, {"site": "O2", "mean": -2.41, "tensor": [[-1.41, -1.23, 0.13], [-1.24, -4.62, 0.75], [0.31, 1.25, -1.21]]}]}, "structure": {"cell": {"a": 8.154}, "sites": [["P", "8c", 0.3876, 0.3876, 0.3876], ["Se", "4a", 0, 0, 0], ["O", "4b", 0.5, 0.5, 0.5], ["O", "24d", 0.0462, 0.7141, 0.3903]], "relaxed_in": "r²SCAN", "starting_structure": "a calculated one from the Open Quantum Materials Database"}, "ground_state": {"method": "r²SCAN", "program": "dft", "energy_above_hull_meV_per_atom": 114, "magnetic_order": "none"}, "notes_on_the_results": {"notes": ["The structure's stability wasn't tested in HSE06. In r²SCAN a vibration at Γ is imaginary, at 153i cm⁻¹."]}, "run_times": {"this_property": ["HSE06 single point (40 atoms, 4 k-points): 17 s on 16 vCPUs (Intel Xeon).", "HSE06 DFPT permittivity and Born charges with their ground state (40 atoms, 4 k-points, further k-points of its own for the field's response): 2.0 min on 16 vCPUs (Intel Xeon).", "Together these used 36 vCPU-minutes."]}}